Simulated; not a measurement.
{"property": "XPS core-level shifts at a defect", "host": "zinc-blende GaAs", "formula": "GaAs", "space_group": "F-43m", "defect": "O on a site of As next to an interstitial H", "symbol": "O_As–H_i(0)", "charge": 0, "series": ["Core-level shifts of O in zinc-blende GaAs", "Core-level shifts of the host's atoms around a guest on a site of As next to an interstitial H in zinc-blende GaAs"], "method": "Every value is calculated by DFT, and not measured, in the plane-wave PAW program VASP 6.6.1. The cell has 216 sites, on a lattice from r²SCAN in our DFT code, with one mean-value k-point, a cutoff of 410 eV, a finer grid for the density than usual and the PAW files As_GW, Ga_GW, H and O. The Ga that gets a hole has Ga_d_GW instead, whose d shell is in the valence, both with the hole and without, but not in the relaxation or the table of atoms. The start is the lowest state of this charge in an earlier search of many sites, shapes and spins, in r²SCAN and HSE06. Its relaxation is in the meta-GGA r²SCAN, as a closed shell. That state's bonds, charges and core levels are used to choose at most three atoms, within 5.5 Å of the defect. On that structure, r²SCAN, the screened hybrid HSE06 and the GGA PBEsol give each one's binding energy as the difference of two total energies (ΔSCF), without and with a whole core hole. Its electron leaves the cell, the valence electrons relax, and the atoms and the other core electrons are held. The hole has no spin, and there is no spin–orbit coupling. Such an energy holds a constant of the PAW file, so only its shift is given, from a reference in the same supercell. Our own code aligns each cell with the perfect one by its far atoms' core levels, and takes out the potential of a charged defect's images, as Kumagai and Oba's point charges (Phys. Rev. B 89, 195205) in the crystal's calculated static permittivity. Bader charges are from critic2, with the smooth valence density summed in the whole density's basins, so they can differ from all-electron ones. The warm-ups start from neutral atoms' density, which in a charged cell draws a harmless warning from VASP's mixer (BRMIX).", "definitions": "A positive shift is to a higher binding energy. It's that between two peaks of one sample, with one Fermi level, in the limit of few defects. A defect that moves the Fermi level also moves all the peaks together, which isn't counted. A charged defect's own potential is counted, with no screening by free carriers or by a nearby defect of the other sign. The initial-state part is from the Kohn–Sham core level in the ground state, and the screening part is the rest, which is negative where the electrons screen the hole better than at the reference. The final state is the one that an SCF with a closed shell reached, and there are no satellites, widths or intensities. Few atoms lie beside a dilute defect, so a shift doesn't show that its peak could be seen. A small v is a vacancy.", "lab_check": "This method missed its lab check, whose mark was a mean miss of 25%. On 36 shifts of a host's atom with one or two known bonds changed, r²SCAN's mean miss was 0.63 eV, or 56% of the measured shifts' mean size (59% in HSE06 and 52% in PBEsol). Of the 34 that were measured at 0.3 eV or more, it gave 33 the right sign and 1 almost no shift, but it gave the smaller shift of Si–H in silicon the wrong sign. All are lines of O, C, Si, Ge or As, so no metal's line was checked, and none was measured at a lone defect in a bulk crystal. They are of the same bond at a surface, at an interface or in a film, where its strain, screening and charge differ. Our shift was too large in 13 of the 14 where our defect was charged (mostly O–H), and too small in 15 of the 22 where it was neutral. On 6 shifts between two forms of a guest, mostly in heavily doped or implanted samples, r²SCAN's mean miss was 2.55 eV (89%), with every sign right. Most of that miss is from two shifts in SiO₂ between forms of opposite charge, which it made about 2.5 times too large.", "known_error": "In our tests in r²SCAN, a cell about twice as large moved 35 shifts at 16 charged defects by a mean 0.02 eV (1.5% of their mean size) and at most 0.08, and 12 shifts at 6 neutral ones by a mean 0.04 eV (6%) and at most 0.15, at a deep defect in silicon. A cutoff of 600 eV with harder PAW files for the light elements moved 20 shifts by a mean 0.01 eV (0.7%). Like atoms' core levels in the perfect cells differ by up to 0.04 eV, and mostly by under 0.01, so a shift of under 0.1 eV means little. Searching 61 defects again, with three times the random moves, found a lower state at 7 of their 183 stable charges (4%).", "notes": ["H has no core level.", "With one k-point, atoms that should be alike beside a deep defect in silicon can differ in their places and shifts, and the most shifted of them is the one given. This host's narrow gap probably gives it the same error.", "r²SCAN gives the Ga with one O at GaAs's neutral interstitial O a 2p shift of −0.21 eV, but the 3d shifts measured at oxidised GaAs have the other sign, at +0.45 and +1.0 eV (Landgren 1984, 10.1116/1.582823). That isn't in the lab check's score, as the number of O on those Ga is unsure.", "This PAW file for As freezes the shallow 3d shell that holds the hole, which can put its shifts off, above all beside O or F. "], "lines": [{"line": "O 1s", "atom": "O1", "which": "the defect's own O", "neighbours_in_r²SCAN": "3 Ga at 1.99 Å", "Bader_charge_in_r²SCAN_e": -1.15, "against": "the line of O_As(+1) in the same crystal", "note": "With the hole in the reference the far atoms feel only part of the charge that they do of a hole in the perfect crystal (73% in PBEsol). So some charge may have fallen towards that hole, or another final state may lie close by, and this shift is less sure.", "shift_eV": {"r²SCAN": -0.48, "HSE06": -0.48, "PBEsol": -0.41}, "agreement_between_methods": "The three methods agree on the sign. They span 0.07 eV, or 15% of their mean size.", "parts_in_r²SCAN_eV": {"initial_state": -0.58, "screening": 0.1}, "alignment_and_images_included_in_r²SCAN_eV": -0.16, "reference_sites_in_r²SCAN": [{"neighbours": "3 Ga at 2.02 Å", "Bader_charge_e": -1.17}]}, {"line": "Ga 2p", "atom": "Ga6", "which": "the Ga whose bonds the defect changes most, or one of several such, which is on or near a site of its own, 2.0 Å from the nearest part of the defect", "neighbours_in_r²SCAN": "1 O at 1.99 Å and 3 As at 2.44 to 2.52 Å", "Bader_charge_in_r²SCAN_e": 0.92, "against": "the line of Ga in the perfect crystal", "shift_eV": {"r²SCAN": 0.39, "HSE06": 0.41, "PBEsol": 0.33}, "agreement_between_methods": "The three methods agree on the sign. They span 0.08 eV, or 21% of their mean size.", "parts_in_r²SCAN_eV": {"initial_state": 0.2, "screening": 0.19}, "alignment_and_images_included_in_r²SCAN_eV": -0.03, "reference_sites_in_r²SCAN": [{"neighbours": "4 As at 2.45 Å", "Bader_charge_e": 0.67}]}, {"line": "As 3d", "atom": "As9", "which": "of the As at and around the defect, the one with the largest initial-state shift, which is on or near a site of its own, 3.3 Å from the nearest part of the defect", "neighbours_in_r²SCAN": "4 Ga at 2.43 to 2.44 Å", "Bader_charge_in_r²SCAN_e": -0.68, "against": "the line of As in the perfect crystal", "shift_eV": {"r²SCAN": -0.12, "HSE06": -0.12, "PBEsol": -0.11}, "agreement_between_methods": "The three methods agree on the sign. They span 0.01 eV, or 9% of their mean size.", "parts_in_r²SCAN_eV": {"initial_state": -0.15, "screening": 0.03}, "alignment_and_images_included_in_r²SCAN_eV": -0.03, "reference_sites_in_r²SCAN": [{"neighbours": "4 Ga at 2.45 Å", "Bader_charge_e": -0.67}]}], "structure_in_r²SCAN": {"shape": "One O lies 0.93 Å from a 4-fold site of As, with 3 Ga at 1.99 Å and 1 H at 2.04 Å. One H lies between the sites, with 1 Ga at 1.54 Å. Those two atoms are 2.04 Å apart.", "largest_force_eV_per_Å": 0.04, "triplet_above_the_closed_shell_at_this_structure_and_k_point_eV": 1.51, "references": {"O_As(+1)": "One O lies 0.49 Å from a 4-fold site of As, with 3 Ga at 2.02 Å."}, "primitive_cell_Å": ["2.8340 -2.8341 0.0000", "-2.8340 0.0000 -2.8340", "2.8340 2.8341 0.0000"], "supercell_matrix": [[3, 6, 3], [3, 0, 3], [3, 0, -3]], "nearest_image_Å": 17}, "run_times": ["r²SCAN relaxation in VASP, with core levels and a triplet's single point, 2 runs (216 to 217 atoms): 1,489 to 3,541 s each on 16 vCPUs (AMD EPYC, Intel Xeon).", "r²SCAN relaxation of the perfect cell in VASP, with core levels (216 atoms): 655 s on 16 vCPUs (AMD EPYC).", "r²SCAN single point in VASP, and its Bader charges in critic2, 3 runs (216 to 217 atoms): 820 to 1,054 s each on 16 vCPUs (AMD EPYC).", "r²SCAN single points without a core hole and with each, in VASP, from a semilocal warm-up, 5 runs (216 to 217 atoms): 730 to 2,649 s each on 16 vCPUs (AMD EPYC).", "HSE06 single point without a core hole, in VASP, from a semilocal warm-up, 5 runs (216 to 217 atoms): 1,531 to 3,657 s each on 16 vCPUs (AMD EPYC).", "HSE06 single point with a core hole, in VASP, from a semilocal warm-up, 6 runs (216 to 217 atoms): 1,613 to 4,284 s each on 16 vCPUs (AMD EPYC, Intel Xeon).", "PBEsol single points without a core hole and with each, in VASP, from a semilocal warm-up, 5 runs (216 to 217 atoms): 564 to 1,254 s each on 16 vCPUs (AMD EPYC, Intel Xeon).", "PBEsol single point without a core hole, in VASP, from a semilocal warm-up (216 atoms): 140 s on 16 vCPUs (Intel Xeon)."]}